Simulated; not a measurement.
{"material": "amorphous Al₀.₆Sc₀.₄O₁.₅ on GaN", "family": "amorphous insulators on GaN and silicon carbide", "design": {"channel": "GaN", "host": "Al", "guest": "Sc", "share": 0.4, "nitrogen": 0}, "what": "one cell of amorphous Al₀.₆Sc₀.₄O₁.₅", "formula": "Al29Sc19O72", "method": "Quenched from the melt with the learned potential PET-MAD, which also gave the vibrations, and relaxed with its cell in r²SCAN (our DFT code). The gap with vibrations is from one snapshot, so its difference from the gap at rest is noisy. A gap is at Γ. It passes over one filled level for every 20 anions, and up to as many empty ones that are spread over fewer than ten atoms. Our DFT code is version 0.2.0, and VASP is version 6.6.1, in our patched build r10. PET-MAD gives forces in two ways, as the gradient of its energy and by a quicker direct prediction, which needn't agree with it. This cell was quenched with the gradient, and the glasses in the method's own check against measurements with the direct forces. The optical permittivity is from r²SCAN in VASP.", "check_against_measurements": {"summary": "Barriers for holes were compared with 18 photoemission values from three groups, mostly of simple oxides on GaN. A change of insulator within one group's values was 0.63 eV off, against 1.03 eV for predicting no change, but among the metal oxides alone it was hardly better than predicting no change. Barriers for electrons failed the same check (1.6 eV off, no better than no change), and oxynitrides, the interface's own dipole and the other properties are unchecked.", "properties": {"barrier for holes": {"bar": "missed, with an error in a change of 0.63 eV, where 0.5 was allowed and predicting no change gives 1.03", "least_change_taken_as_resolved": "0.65 eV"}}, "failed": {"barrier for electrons": "an error in a change of 1.63 eV, against a bar of 0.50 and 1.60 for predicting no change"}}, "known_limit": "Against 12 measured cases on GaN and SiC, ten of this method's conduction edges were within about 0.8 eV, as often high as low. MgO's was about 3 eV too low, and that of an oxide of Al and Ti 1.5 eV too high. So a change in the barrier for electrons between insulators was no better than predicting none.", "caveats": ["By our own rule, a cell is partly crystallised if its cations' strongest Bragg peak is over half a perfect crystal's. Glassy ones have 0.15 to 0.4 of it, and some lie between.", "The hybrid's gaps of these glasses can miss those of real films by about 2 eV either way. Silica's is 9.9 eV against a measured 8.9 (Afanas'ev and Stesmans, 2000), and MgO's barriers on GaN are 2.3 eV for holes and 0.1 for electrons, against a measured 1.2 and 2.8 (Supardan and colleagues, 2019)."], "quench_ps": 13.8, "partly_crystallised": false, "density_g_cm3": 3.368, "optical_permittivity_zz": 3.307, "gap_ev": {"r2scan": 4.645, "hse06": 5.73, "dielectric_dependent_pbe0": 6.983, "dielectric_dependent_pbe0_with_vibrations": 6.706}, "cations": {"Al": {"anions_around": 4.621, "median_bond_angstrom": 1.818}, "Sc": {"anions_around": 5.947, "median_bond_angstrom": 2.117}}, "largest_force_left_ev_angstrom": 0.039, "structure_from_learned_potential": {"lattice_angstrom": [[11.115, 0.0, 0.0], [0.0, 11.115, 0.0], [0.0, 0.0, 11.115]], "sites_fractional": [["Al", 0.0427, 0.0993, 0.6925], ["O", 0.9524, 0.7564, 0.9075], ["Al", 0.8148, 0.6977, 0.8298], ["O", 0.2115, 0.9714, 0.9578], ["O", 0.9536, 0.168, 0.5823], ["O", 0.1831, 0.745, 0.0287], ["O", 0.5417, 0.9302, 0.7945], ["Al", 0.9921, 0.6557, 0.4318], ["O", 0.4658, 0.265, 0.4402], ["Al", 0.3897, 0.7915, 0.312], ["O", 0.4463, 0.346, 0.8941], ["Sc", 0.0439, 0.5483, 0.6556], ["O", 0.5702, 0.1115, 0.2803], ["O", 0.122, 0.2123, 0.3167], ["Sc", 0.8348, 0.1317, 0.9554], ["O", 0.8649, 0.5619, 0.7444], ["O", 0.4188, 0.9449, 0.3547], ["O", 0.2511, 0.067, 0.4737], ["O", 0.8515, 0.7856, 0.6975], ["O", 0.2335, 0.5457, 0.5805], ["O", 0.5561, 0.7637, 0.3621], ["O", 0.2605, 0.4163, 0.3882], ["O", 0.4125, 0.5207, 0.7659], ["O", 0.2077, 0.2785, 0.9387], ["O", 0.5815, 0.4299, 0.5924], ["Al", 0.6332, 0.6523, 0.0296], ["Sc", 0.348, 0.6873, 0.0757], ["O", 0.9898, 0.1884, 0.0534], ["Al", 0.7376, 0.0851, 0.2846], ["Al", 0.7896, 0.7618, 0.5521], ["Sc", 0.8249, 0.0264, 0.571], ["Sc", 0.0392, 0.8101, 0.7259], ["Sc", 0.308, 0.6688, 0.7035], ["O", 0.9203, 0.583, 0.293], ["O", 0.3036, 0.7534, 0.4472], ["O", 0.6493, 0.1103, 0.9002], ["Al", 0.2857, 0.5927, 0.3999], ["Sc", 0.1132, 0.123, 0.9425], ["O", 0.699, 0.888, 0.5425], ["O", 0.1332, 0.4054, 0.1687], ["O", 0.5932, 0.7982, 0.0903], ["Al", 0.9108, 0.8472, 0.036], ["Al", 0.8461, 0.6027, 0.1442], ["O", 0.8249, 0.4285, 0.1683], ["Sc", 0.5176, 0.1968, 0.9798], ["O", 0.6871, 0.6195, 0.1926], ["O", 0.7761, 0.1824, 0.1636], ["O", 0.0087, 0.6054, 0.0926], ["Al", 0.2322, 0.3148, 0.2679], ["O", 0.4949, 0.5806, 0.0107], ["Al", 0.5433, 0.6753, 0.4988], ["O", 0.2178, 0.0348, 0.1917], ["O", 0.2375, 0.8529, 0.6944], ["O", 0.4449, 0.5591, 0.4496], ["Al", 0.9398, 0.3153, 0.5308], ["Al", 0.5219, 0.2639, 0.2725], ["Al", 0.3736, 0.1573, 0.5235], ["Sc", 0.5788, 0.97, 0.4327], ["Al", 0.7361, 0.498, 0.644], ["Al", 0.5309, 0.774, 0.7787], ["O", 0.6962, 0.6289, 0.5435], ["O", 0.7855, 0.5985, 0.9833], ["Al", 0.533, 0.405, 0.7497], ["Al", 0.1467, 0.4076, 0.0023], ["Al", 0.2201, 0.3925, 0.5414], ["O", 0.7214, 0.1141, 0.446], ["O", 0.3405, 0.8502, 0.1618], ["O", 0.0238, 0.9566, 0.6264], ["O", 0.0272, 0.9065, 0.1211], ["O", 0.0672, 0.7195, 0.5688], ["O", 0.8036, 0.9517, 0.9886], ["O", 0.1316, 0.6524, 0.7915], ["O", 0.3657, 0.2408, 0.2244], ["O", 0.7175, 0.9249, 0.2857], ["O", 0.5707, 0.3068, 0.1216], ["O", 0.9227, 0.5396, 0.5152], ["O", 0.7153, 0.1053, 0.6773], ["O", 0.3062, 0.2792, 0.6082], ["Sc", 0.9306, 0.8946, 0.287], ["Al", 0.5641, 0.0868, 0.7446], ["O", 0.2589, 0.523, 0.988], ["Sc", 0.6207, 0.9369, 0.9686], ["Sc", 0.4009, 0.0375, 0.2026], ["Sc", 0.9576, 0.2228, 0.2272], ["O", 0.1283, 0.6128, 0.351], ["O", 0.3471, 0.6406, 0.2503], ["Sc", 0.8413, 0.4497, 0.8928], ["Sc", 0.1907, 0.8803, 0.5168], ["O", 0.7941, 0.3603, 0.5813], ["O", 0.1844, 0.1174, 0.7584], ["O", 0.9639, 0.1015, 0.8325], ["O", 0.4939, 0.0677, 0.5795], ["O", 0.886, 0.7776, 0.4267], ["O", 0.0729, 0.3742, 0.5966], ["O", 0.6738, 0.466, 0.7916], ["O", 0.4126, 0.1076, 0.8332], ["O", 0.9056, 0.0681, 0.3059], ["Al", 0.0643, 0.5435, 0.2251], ["Al", 0.7259, 0.3223, 0.1102], ["O", 0.659, 0.734, 0.8655], ["O", 0.5402, 0.2494, 0.7136], ["Sc", 0.3275, 0.9408, 0.8276], ["O", 0.0293, 0.4702, 0.9134], ["Al", 0.5099, 0.4191, 0.4542], ["O", 0.4897, 0.0337, 0.0508], ["Al", 0.0846, 0.6423, 0.9502], ["Al", 0.1623, 0.0609, 0.338], ["Sc", 0.7991, 0.4598, 0.3579], ["Al", 0.6734, 0.7795, 0.2305], ["O", 0.6242, 0.3822, 0.3474], ["O", 0.9129, 0.3278, 0.3747], ["O", 0.7706, 0.3057, 0.9591], ["O", 0.8403, 0.7727, 0.1584], ["O", 0.3913, 0.7608, 0.8593], ["Al", 0.1887, 0.8966, 0.0996], ["Sc", 0.6487, 0.2374, 0.5655], ["O", 0.0927, 0.921, 0.3704], ["Sc", 0.3129, 0.2436, 0.7883], ["Al", 0.4004, 0.4934, 0.9226], ["O", 0.4851, 0.7275, 0.636]]}, "structure_after_r2scan": {"lattice_angstrom": [[10.942, -0.059, -0.024], [-0.059, 11.369, -0.139], [-0.024, -0.139, 11.055]], "sites_fractional": [["Al", 0.0476, 0.0952, 0.6897], ["O", 0.9518, 0.7556, 0.9099], ["Al", 0.815, 0.6945, 0.8301], ["O", 0.2086, 0.9696, 0.9568], ["O", 0.9607, 0.1665, 0.5809], ["O", 0.183, 0.7468, 0.0256], ["O", 0.5407, 0.9332, 0.7927], ["Al", 0.9898, 0.6567, 0.4291], ["O", 0.4688, 0.2632, 0.4406], ["Al", 0.3898, 0.791, 0.3127], ["O", 0.4466, 0.3474, 0.898], ["Sc", 0.0401, 0.5518, 0.6499], ["O", 0.5708, 0.1111, 0.2791], ["O", 0.1268, 0.2111, 0.3196], ["Sc", 0.8356, 0.1301, 0.951], ["O", 0.8659, 0.5622, 0.7436], ["O", 0.4204, 0.9417, 0.3583], ["O", 0.2513, 0.0675, 0.4754], ["O", 0.8526, 0.7804, 0.6998], ["O", 0.2353, 0.5477, 0.5772], ["O", 0.5581, 0.7641, 0.3646], ["O", 0.2668, 0.4156, 0.386], ["O", 0.4074, 0.5156, 0.7664], ["O", 0.2061, 0.2803, 0.9363], ["O", 0.5827, 0.4278, 0.5917], ["Al", 0.6316, 0.6568, 0.0283], ["Sc", 0.348, 0.6904, 0.074], ["O", 0.9918, 0.1805, 0.0544], ["Al", 0.739, 0.0854, 0.2863], ["Al", 0.7899, 0.7628, 0.5532], ["Sc", 0.8259, 0.0291, 0.576], ["Sc", 0.0402, 0.8105, 0.728], ["Sc", 0.3074, 0.6676, 0.7071], ["O", 0.9186, 0.5841, 0.2907], ["O", 0.3059, 0.7519, 0.4483], ["O", 0.6453, 0.111, 0.9064], ["Al", 0.2881, 0.5931, 0.3994], ["Sc", 0.1172, 0.1221, 0.942], ["O", 0.7031, 0.8904, 0.5468], ["O", 0.1322, 0.402, 0.1677], ["O", 0.5907, 0.8011, 0.0905], ["Al", 0.9086, 0.8486, 0.0363], ["Al", 0.8437, 0.6041, 0.1427], ["O", 0.8207, 0.4345, 0.1651], ["Sc", 0.5078, 0.194, 0.9845], ["O", 0.6833, 0.6253, 0.189], ["O", 0.7782, 0.1867, 0.1706], ["O", 0.0103, 0.6019, 0.0919], ["Al", 0.2339, 0.3135, 0.2658], ["O", 0.4925, 0.584, 0.0079], ["Al", 0.5426, 0.6755, 0.4979], ["O", 0.2173, 0.0333, 0.1938], ["O", 0.2359, 0.8516, 0.6958], ["O", 0.4483, 0.5576, 0.447], ["Al", 0.9408, 0.3086, 0.53], ["Al", 0.5244, 0.261, 0.2714], ["Al", 0.3736, 0.1606, 0.5241], ["Sc", 0.5804, 0.9702, 0.4377], ["Al", 0.7378, 0.4986, 0.642], ["Al", 0.5321, 0.7794, 0.7777], ["O", 0.694, 0.6312, 0.5474], ["O", 0.7838, 0.6004, 0.9806], ["Al", 0.5314, 0.4052, 0.7499], ["Al", 0.1432, 0.4079, 0.9994], ["Al", 0.2214, 0.3962, 0.5392], ["O", 0.7225, 0.1132, 0.4496], ["O", 0.3392, 0.85, 0.1642], ["O", 0.019, 0.9539, 0.627], ["O", 0.0271, 0.905, 0.1243], ["O", 0.0673, 0.7202, 0.5667], ["O", 0.8039, 0.9545, 0.9917], ["O", 0.1297, 0.6522, 0.7898], ["O", 0.3667, 0.2389, 0.2197], ["O", 0.7171, 0.9271, 0.2869], ["O", 0.5737, 0.301, 0.1207], ["O", 0.9146, 0.5446, 0.5111], ["O", 0.7162, 0.1113, 0.6828], ["O", 0.3029, 0.2826, 0.606], ["Sc", 0.9292, 0.8944, 0.2886], ["Al", 0.5628, 0.0903, 0.747], ["O", 0.2541, 0.5247, 0.9879], ["Sc", 0.6182, 0.9389, 0.9709], ["Sc", 0.4017, 0.0335, 0.2066], ["Sc", 0.961, 0.2168, 0.2293], ["O", 0.1287, 0.607, 0.3524], ["O", 0.3477, 0.6434, 0.2489], ["Sc", 0.838, 0.4501, 0.8913], ["Sc", 0.1929, 0.8778, 0.5167], ["O", 0.7981, 0.3586, 0.5859], ["O", 0.1904, 0.1141, 0.7562], ["O", 0.9665, 0.099, 0.8292], ["O", 0.4935, 0.0714, 0.581], ["O", 0.8836, 0.7761, 0.424], ["O", 0.0711, 0.3807, 0.5916], ["O", 0.6745, 0.4659, 0.7915], ["O", 0.4121, 0.1099, 0.8336], ["O", 0.909, 0.0669, 0.3073], ["Al", 0.064, 0.5397, 0.2233], ["Al", 0.7301, 0.3199, 0.1085], ["O", 0.6592, 0.7376, 0.8656], ["O", 0.5354, 0.2515, 0.714], ["Sc", 0.3301, 0.9424, 0.8287], ["O", 0.0273, 0.4693, 0.909], ["Al", 0.5089, 0.4182, 0.4525], ["O", 0.4795, 0.0297, 0.0472], ["Al", 0.0852, 0.6401, 0.95], ["Al", 0.1605, 0.0606, 0.3407], ["Sc", 0.802, 0.4589, 0.3562], ["Al", 0.6732, 0.7811, 0.2314], ["O", 0.6242, 0.3823, 0.3449], ["O", 0.9139, 0.3272, 0.3737], ["O", 0.7809, 0.303, 0.9584], ["O", 0.8397, 0.7732, 0.1579], ["O", 0.3924, 0.7648, 0.8596], ["Al", 0.1884, 0.896, 0.0986], ["Sc", 0.6486, 0.2384, 0.5685], ["O", 0.0938, 0.9207, 0.3715], ["Sc", 0.3148, 0.2454, 0.7859], ["Al", 0.3976, 0.4914, 0.9239], ["O", 0.4834, 0.7264, 0.6368]]}, "run_times": ["r²SCAN and HSE06 on the channel's crystal in our DFT code (4 atoms): 11 s on 16 vCPUs (Intel Xeon).", "melt and quench of the insulator on the channel with PET-MAD, 10 runs (302 atoms): 946 to 1,698 s each on 16 vCPUs (AMD EPYC, Intel Xeon).", "r²SCAN relaxation of the stack in our DFT code, 10 runs (392 atoms): 336 to 787 s each on 16 vCPUs (AMD EPYC, Intel Xeon).", "melt, quench and vibrations of the glass with PET-MAD, on its energy's gradient, 6 runs (120 atoms): 4,727 to 6,470 s each on 4 vCPUs (AMD EPYC).", "r²SCAN relaxation of the glass in our DFT code, 6 runs (120 atoms): 96 to 236 s each on 16 vCPUs (AMD EPYC, Intel Xeon).", "levels of the glass in our DFT code, once with HSE06 and twice with dielectric-dependent PBE0, 6 runs (120 atoms): 203 to 585 s each on 16 vCPUs (AMD EPYC, Intel Xeon)."]}